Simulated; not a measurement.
{"formula": "Ca4BiSbN", "space_group": "I4mm", "property": "electric field gradients and quadrupole couplings", "method": {"name": "r²SCAN+rVV10", "program": "dft", "known_error": "In our tests on 74 crystals, 83 quadrupole couplings of various elements lay typically 10% from the measured ones, and within 25% four times in five, though small ones can be far off."}, "notes": ["The gradients are for atoms at rest. Vzz is the tensor's principal value of largest size. A coupling is the size of eQVzz/h, for the isotope's tabulated quadrupole moment Q (Stone, IAEA, INDC(NDS)-0833, 2021, and for Bi arXiv:2503.19488). A site's number counts its element's sites in the structure's order. The gradients are calculated with harder PAW data than usual, which can change the gradients at elements other than Bi by about a tenth.", "Spin–orbit coupling is left out, which can move the gradients at and beside Bi and Sb. In our tests it moved some heavy elements' by next to nothing, and Bi's in Bi₂Se₃ by over half."], "caution": "Some of these results are doubtful; see the notes after them.", "structure": {"cell": {"a": 4.78, "c": 16.049}, "sites": [["Ca", "2a", 0, 0, 0], ["Ca", "2a", 0, 0, 0.3137], ["Ca", "4b", 0, 0.5, 0.1546], ["Bi", "2a", 0, 0, 0.7987], ["Sb", "2a", 0, 0, 0.5151], ["N", "2a", 0, 0, 0.157]], "relaxed_in": "r²SCAN+rVV10", "starting_structure": "a calculated one from the Open Quantum Materials Database"}, "values": {"sites": {"Ca1": {"Vzz_1e21_V_per_m2": -3.21, "asymmetry": 0.0, "isotope": "43Ca", "quadrupole_coupling_size_MHz": 3.16, "highest_NQR_line_MHz": 0.678}, "Ca2": {"Vzz_1e21_V_per_m2": -3.53, "asymmetry": 0.0, "isotope": "43Ca", "quadrupole_coupling_size_MHz": 3.48, "highest_NQR_line_MHz": 0.747}, "Ca3": {"Vzz_1e21_V_per_m2": -8.08, "asymmetry": 0.0, "isotope": "43Ca", "quadrupole_coupling_size_MHz": 7.97, "highest_NQR_line_MHz": 1.71}, "Bi": {"Vzz_1e21_V_per_m2": -6.44, "asymmetry": 0.0, "Vzz_axis": "along c (towards a neighbouring Ca)", "isotope": "209Bi", "quadrupole_coupling_size_MHz": 65.7, "highest_NQR_line_MHz": 11.0}, "Sb": {"Vzz_1e21_V_per_m2": null}, "N": {"Vzz_1e21_V_per_m2": 1.31, "asymmetry": 0.0, "isotope": "14N", "quadrupole_coupling_size_MHz": 0.649, "highest_NQR_line_MHz": 0.486}}}, "ground_state": {"method": "r²SCAN+rVV10", "program": "dft", "energy_above_hull_meV_per_atom": 64, "magnetic_order": "none"}, "notes_on_the_results": {"notes": ["In 10²¹ V/m², Vzz comes out as +0.28 (asymmetry 0.00) at Sb. That isn't given as a value, since it changes much with the k-points.", "At Bi, a coarser mesh of k-points changes the gradient by 12%.", "By Löwdin's projections, Bi's p orbital along the axis of Vzz holds 1.36 electrons, and the two across it 1.35 each on average. These counts move charge from anions to cations, so they compare only between sites with like neighbours, and to about 0.03 electron. In our tests an imbalance of under 0.2 electron followed the gradient poorly.", "At Ca1, Ca2, Ca3 and N, a coarser mesh of k-points may change the gradient by up to a quarter, or by 0.04 × 10²¹ V/m² where it is small."]}, "run_times": {"this_property": ["r²SCAN+rVV10 single point with electric field gradients, 2 runs (7 atoms, 800 eV cutoff): 33 s (1,125 k-points) and 51 s (2,304 k-points) on 16 vCPUs (AMD EPYC).", "r²SCAN+rVV10 single point (7 atoms, 512 k-points): 32 s on 4 vCPUs (AMD EPYC).", "Together these used 25 vCPU-minutes."]}}